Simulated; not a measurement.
{"formula": "Nb2SnC", "space_group": "P6_3/mmc", "property": "shifts of the vibrations at Γ with pressure", "method": {"name": "harmonic modes at Γ, from force constants by perturbation theory in r²SCAN, in cells with 2% less and more volume, with the shape and atoms relaxed", "program": "The DFT code, with our own scripts for the modes and their slopes", "known_error": "In our only test on a metal, Sb, the slope was nearly twice the measured one, while in 14 insulators without moments, half of 62 measured slopes, all under 10 cm⁻¹ per GPa, were met within 0.4."}, "notes": ["A Grüneisen parameter is −d ln ν/d ln V, and a slope is that times the frequency over the bulk modulus, both at zero pressure and 0 K.", "In our tests, two codes' Grüneisen parameters differed by up to 0.15 for lines above 170 cm⁻¹, and mostly by up to 0.4 for those from 90 to 150, and none under 90 was compared. For a line near 90 cm⁻¹ that pressure softens fast, they were −5.9 and −4.4.", "In our tests on 20 non-magnetic metals in r²SCAN, 1.5 times the k-points along each axis changed the highest line's Grüneisen parameter by 3% or less in 18, and by 10 and 14% in the other two.", "The k-points can move a metal's low modes far: in our tests a denser mesh raised one by half in one metal, and made a large imaginary one real in another.", "The values leave out spin–orbit coupling."], "caution": "Some of these results are doubtful; see the notes after them.", "structure": {"cell": {"a": 3.265, "c": 13.789}, "sites": [["Nb", "4f", "1/3", "2/3", 0.5824], ["Sn", "2c", "1/3", "2/3", 0.25], ["C", "2a", 0, 0, 0]], "relaxed_in": "r²SCAN", "starting_structure": "a calculated one from the Materials Project"}, "values": {"highest_mode_slope_cm-1_per_GPa": 3.9, "highest_mode_gruneisen_parameter": 1.07, "least_gruneisen_parameter_of_modes_from_50_cm-1": 0.49, "modes": [{"frequency_cm-1": 75, "symmetry": "E2u", "allowed_in": "neither Raman nor infrared", "gruneisen_parameter": 2.3, "slope_cm-1_per_GPa": 1.0, "kinetic_energy_and_motion": "Nb 94%"}, {"frequency_cm-1": 78, "symmetry": "E2g", "allowed_in": "Raman", "gruneisen_parameter": 2.1, "slope_cm-1_per_GPa": 1.0, "kinetic_energy_and_motion": "Sn 98%"}, {"frequency_cm-1": 102, "symmetry": "E1u", "allowed_in": "infrared", "gruneisen_parameter": 2.3, "slope_cm-1_per_GPa": 1.4, "kinetic_energy_and_motion": "Sn 62%, Nb 36%"}, {"frequency_cm-1": 119, "symmetry": "B2u", "allowed_in": "neither Raman nor infrared", "gruneisen_parameter": 2.3, "slope_cm-1_per_GPa": 1.6, "kinetic_energy_and_motion": "Nb 95%"}, {"frequency_cm-1": 143, "symmetry": "B1g", "allowed_in": "neither Raman nor infrared", "gruneisen_parameter": 1.6, "slope_cm-1_per_GPa": 1.3, "kinetic_energy_and_motion": "Sn 91%"}, {"frequency_cm-1": 186, "symmetry": "E2g", "allowed_in": "Raman", "gruneisen_parameter": 1.23, "slope_cm-1_per_GPa": 1.4, "kinetic_energy_and_motion": "Nb 98%"}, {"frequency_cm-1": 192, "symmetry": "E1g", "allowed_in": "Raman", "gruneisen_parameter": 0.98, "slope_cm-1_per_GPa": 1.1, "kinetic_energy_and_motion": "Nb 100%"}, {"frequency_cm-1": 201, "symmetry": "A2u", "allowed_in": "infrared", "gruneisen_parameter": 2.39, "slope_cm-1_per_GPa": 2.8, "kinetic_energy_and_motion": "Sn 62%, Nb 36%"}, {"frequency_cm-1": 256, "symmetry": "A1g", "allowed_in": "Raman", "gruneisen_parameter": 0.49, "slope_cm-1_per_GPa": 0.7, "kinetic_energy_and_motion": "Nb 100%"}, {"frequency_cm-1": 269, "symmetry": "B1g", "allowed_in": "neither Raman nor infrared", "gruneisen_parameter": 1.71, "slope_cm-1_per_GPa": 2.7, "kinetic_energy_and_motion": "Nb 91%"}, {"frequency_cm-1": 532, "symmetry": "A2u", "allowed_in": "infrared", "gruneisen_parameter": 1.39, "slope_cm-1_per_GPa": 4.4, "kinetic_energy_and_motion": "C 95%; stretches Nb–C"}, {"frequency_cm-1": 533, "symmetry": "B2u", "allowed_in": "neither Raman nor infrared", "gruneisen_parameter": 1.39, "slope_cm-1_per_GPa": 4.4, "kinetic_energy_and_motion": "C 95%; stretches Nb–C"}, {"frequency_cm-1": 619, "symmetry": "E1u", "allowed_in": "infrared", "gruneisen_parameter": 0.97, "slope_cm-1_per_GPa": 3.6, "kinetic_energy_and_motion": "C 94%; stretches Nb–C"}, {"frequency_cm-1": 622, "symmetry": "E2u", "allowed_in": "neither Raman nor infrared", "gruneisen_parameter": 1.07, "slope_cm-1_per_GPa": 3.9, "kinetic_energy_and_motion": "C 94%; stretches Nb–C"}], "bulk_modulus_GPa": 170, "percent_change_of_axes_for_1_percent_of_volume": {"a": 0.37, "c": 0.27}}, "measured": ["Measured: bulk modulus 180 GPa (211 MAX phase, hexagonal, powder, 300 K, high-pressure synchrotron XRD in DAC).", "Measured: bulk modulus 180 GPa (MAX phase)."], "ground_state": {"method": "r²SCAN", "program": "dft", "energy_above_hull_meV_per_atom": 0, "magnetic_order": "none"}, "notes_on_the_results": {"notes": ["If it's really a metal, free electrons largely hide the infrared lines.", "A separate calculation of its harmonic spectrum, by frozen waves, found no imaginary mode at its own wavevectors."]}, "run_times": {"this_property": ["r²SCAN relaxation in a fixed cell, 3 runs (8 atoms, 900 k-points): from 4 s (1 step) to 10 s (3 steps) on 16 vCPUs (AMD EPYC), summing to 24 s.", "r²SCAN relaxation in a fixed cell, 2 runs (8 atoms, 900 k-points): 5 s (1 step) and 8 s (2 steps) on 16 vCPUs (AMD EPYC).", "r²SCAN DFPT Γ-point phonons with their ground state, 3 runs (8 atoms, 900 k-points): 3.0 to 3.6 min each on 16 vCPUs (AMD EPYC), summing to 9.9 min.", "Together these used 2.8 vCPU-hours."]}}